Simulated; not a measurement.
{"series": "Core levels of the products of the adsorption of oxidants on bare Al(111)", "what_changes": "the oxidant", "about": "These values are gathered from the members' own records, and the series may have further members that aren't given here. A pair of members is compared in the methods that have both. The methods disagree on it if two put it in opposite orders, each by more than any stated margin, and it's otherwise too close to tell if one is within that margin. Signs are counted likewise. A percentage is null where the mean size is within the margin. Agreement between methods doesn't show that they're right.", "quantities": [{"quantity": "O 1s binding energy from the Fermi level, in eV", "methods_and_checks": ["Plane-wave PAW DFT in VASP 6.6.1, as the difference of total energies with and without a core hole, corrected on a surface for the hole's periodic images. Each functional takes the same structure, which r²SCAN+rVV10 in our DFT code relaxed, mostly from a learned potential's proposal. Each element's binding energies are tied to one measured line, so the functionals' agreement on their size shows little, and it's their changes between members that test them. The runs have a frozen core, and on our test molecules r²SCAN's 2p shifts of Al, Si, P and S were on average 6 to 7% larger than all-electron PySCF's, by up to 0.6 eV, and some metals' were off by as large a share or more. A small shift whose initial- and final-state parts nearly cancel can be off by a larger one. A member with unlike atoms of an element gives the sort that its note names. Unless the quantity names an element, that atom can be of another element from one member to the next, as the one that binds comes first. Outside metals each face has its own zero, its vacuum level, so a change of binding energy between faces includes that of their potentials, and spectra wouldn't show it as it stands. Members can differ in their site and coverage, and their own records have the known errors."], "members": [{"member": "H2O2", "note": "1s of O, bonded to 3 Al of the surface; its sort is unchecked against measurements", "r²SCAN": 531.04, "RPBE": 530.95, "PBEsol": 531.17}, {"member": "O2", "note": "1s of O, bonded to 3 Al of the surface; its sort is unchecked against measurements", "r²SCAN": 531.0, "RPBE": 530.92, "PBEsol": 531.13}, {"member": "O3", "note": "1s of O, bonded to 3 Al of the surface; its sort is unchecked against measurements", "r²SCAN": 531.13, "RPBE": 531.04, "PBEsol": 531.25}, {"member": "N2O", "note": "1s of O, bonded to 3 Al of the surface; its sort is unchecked against measurements", "r²SCAN": 530.91, "RPBE": 530.84, "PBEsol": 531.05}, {"member": "CO2", "note": "1s of O, bonded to 3 Al of the surface; its sort is unchecked against measurements", "r²SCAN": 530.89, "RPBE": 530.82, "PBEsol": 531.03}], "agreement": {"margin": 0.1, "all methods": {"on_each_member's_sign": {"agree": 5, "disagree": 0}, "on_each_pair's_order": {"agree": 5, "disagree": 0, "too_close_to_tell": 5}}, "RPBE against r²SCAN": {"on_each_member's_sign": {"agree": 5, "disagree": 0}, "on_each_pair's_order": {"agree": 5, "disagree": 0, "too_close_to_tell": 5}, "mean_difference": -0.08, "mean_absolute_difference_as_percent_of_the_mean_size": 0.0, "mean_absolute_difference_in_changes_between_members_as_percent_of_their_mean_size": 9.8}, "PBEsol against r²SCAN": {"on_each_member's_sign": {"agree": 5, "disagree": 0}, "on_each_pair's_order": {"agree": 5, "disagree": 0, "too_close_to_tell": 5}, "mean_difference": 0.132, "mean_absolute_difference_as_percent_of_the_mean_size": 0.0, "mean_absolute_difference_in_changes_between_members_as_percent_of_their_mean_size": 8.2}}}, {"quantity": "shift of the named atom's line from the free molecule's, in eV", "methods_and_checks": ["Plane-wave PAW DFT in VASP 6.6.1, as the difference of total energies with and without a core hole, corrected on a surface for the hole's periodic images. Each functional takes the same structure, which r²SCAN+rVV10 in our DFT code relaxed, mostly from a learned potential's proposal. Each element's binding energies are tied to one measured line, so the functionals' agreement on their size shows little, and it's their changes between members that test them. The runs have a frozen core, and on our test molecules r²SCAN's 2p shifts of Al, Si, P and S were on average 6 to 7% larger than all-electron PySCF's, by up to 0.6 eV, and some metals' were off by as large a share or more. A small shift whose initial- and final-state parts nearly cancel can be off by a larger one. A member with unlike atoms of an element gives the sort that its note names. Unless the quantity names an element, that atom can be of another element from one member to the next, as the one that binds comes first. Outside metals each face has its own zero, its vacuum level, so a change of binding energy between faces includes that of their potentials, and spectra wouldn't show it as it stands. Members can differ in their site and coverage, and their own records have the known errors."], "members": [{"member": "H2O2", "note": "1s of O, bonded to 3 Al of the surface; counted from free H2O2's O bonded to H and O; its sort is unchecked against measurements", "r²SCAN": -5.77, "RPBE": -5.93, "PBEsol": -5.7}, {"member": "O3", "note": "1s of O, bonded to 3 Al of the surface; counted from free O3's O bonded to O; its sort is unchecked against measurements", "r²SCAN": -6.55, "RPBE": -6.57, "PBEsol": -6.43}, {"member": "N2O", "note": "1s of O, bonded to 3 Al of the surface; counted from free N2O's O bonded to N; its sort is unchecked against measurements", "r²SCAN": -6.82, "RPBE": -6.83, "PBEsol": -6.67}, {"member": "CO2", "note": "1s of O, bonded to 3 Al of the surface; counted from free CO2's O bonded to C; its sort is unchecked against measurements", "r²SCAN": -6.48, "RPBE": -6.47, "PBEsol": -6.29}], "agreement": {"margin": 0.1, "all methods": {"on_each_member's_sign": {"agree": 4, "disagree": 0}, "on_each_pair's_order": {"agree": 5, "disagree": 0, "too_close_to_tell": 1}}, "RPBE against r²SCAN": {"on_each_member's_sign": {"agree": 4, "disagree": 0}, "on_each_pair's_order": {"agree": 5, "disagree": 0, "too_close_to_tell": 1}, "mean_difference": -0.045, "mean_absolute_difference_as_percent_of_the_mean_size": 0.8, "mean_absolute_difference_in_changes_between_members_as_percent_of_their_mean_size": 16.1}, "PBEsol against r²SCAN": {"on_each_member's_sign": {"agree": 4, "disagree": 0}, "on_each_pair's_order": {"agree": 5, "disagree": 0, "too_close_to_tell": 1}, "mean_difference": 0.133, "mean_absolute_difference_as_percent_of_the_mean_size": 2.1, "mean_absolute_difference_in_changes_between_members_as_percent_of_their_mean_size": 12.1}}}, {"quantity": "shift from the substrate's own line, of a surface atom that the species has changed, in eV", "methods_and_checks": ["Plane-wave PAW DFT in VASP 6.6.1, as the difference of total energies with and without a core hole, corrected on a surface for the hole's periodic images. Each functional takes the same structure, which r²SCAN+rVV10 in our DFT code relaxed, mostly from a learned potential's proposal. Each element's binding energies are tied to one measured line, so the functionals' agreement on their size shows little, and it's their changes between members that test them. The runs have a frozen core, and on our test molecules r²SCAN's 2p shifts of Al, Si, P and S were on average 6 to 7% larger than all-electron PySCF's, by up to 0.6 eV, and some metals' were off by as large a share or more. A small shift whose initial- and final-state parts nearly cancel can be off by a larger one. A member with unlike atoms of an element gives the sort that its note names. Unless the quantity names an element, that atom can be of another element from one member to the next, as the one that binds comes first. Outside metals each face has its own zero, its vacuum level, so a change of binding energy between faces includes that of their potentials, and spectra wouldn't show it as it stands. Members can differ in their site and coverage, and their own records have the known errors."], "members": [{"member": "H2O2", "note": "2p3/2 of surface Al bonded to 9 Al, and to O of the species; its sort is unchecked against measurements", "r²SCAN": 0.46, "RPBE": 0.46, "PBEsol": 0.46}, {"member": "O2", "note": "2p3/2 of surface Al bonded to 8 Al, and to 2 O of the species; its sort is unchecked against measurements", "r²SCAN": 0.96, "RPBE": 0.94, "PBEsol": 0.91}, {"member": "O3", "note": "2p3/2 of surface Al bonded to 7 Al, and to 2 O of the species; its sort is unchecked against measurements", "r²SCAN": 0.92, "RPBE": 0.9, "PBEsol": 0.87}, {"member": "N2O", "note": "2p3/2 of surface Al bonded to 9 Al, and to O of the species; its sort is unchecked against measurements", "r²SCAN": 0.48, "RPBE": 0.48, "PBEsol": 0.48}, {"member": "CO2", "note": "2p3/2 of surface Al bonded to 9 Al, and to O of the species; its sort is unchecked against measurements", "r²SCAN": 0.45, "RPBE": 0.46, "PBEsol": 0.46}], "agreement": {"margin": 0.1, "all methods": {"on_each_member's_sign": {"agree": 5, "disagree": 0}, "on_each_pair's_order": {"agree": 6, "disagree": 0, "too_close_to_tell": 4}}, "RPBE against r²SCAN": {"on_each_member's_sign": {"agree": 5, "disagree": 0}, "on_each_pair's_order": {"agree": 6, "disagree": 0, "too_close_to_tell": 4}, "mean_difference": -0.006, "mean_absolute_difference_as_percent_of_the_mean_size": 1.5, "mean_absolute_difference_in_changes_between_members_as_percent_of_their_mean_size": 5.4}, "PBEsol against r²SCAN": {"on_each_member's_sign": {"agree": 5, "disagree": 0}, "on_each_pair's_order": {"agree": 6, "disagree": 0, "too_close_to_tell": 4}, "mean_difference": -0.018, "mean_absolute_difference_as_percent_of_the_mean_size": 3.4, "mean_absolute_difference_in_changes_between_members_as_percent_of_their_mean_size": 11.5}}}]}